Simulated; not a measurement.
{"formula": "Ni2TiGa", "space_group": "Fm-3m", "property": "vacancy", "of": {"defect": "Ti vacancy", "charge": 0}, "method": {"name": "r²SCAN supercell, relaxed in a fixed cell", "program": "dft", "known_error": "In 25 pure metals the vacancy's energy was 0.3 eV from the measured one on average and up to 1.1 eV off; no alloy or metallic compound was checked, and of magnetic compounds only two oxides, whose O vacancies were 0.3 and 0.9 eV too high."}, "notes": ["It is in a supercell of 64 atoms that repeats every 10.1 Å.", "In the compound the chemical potential of Ti is at most its element's, and wherever it is lower, the vacancy costs less by as much."], "values": {"formation_energy_with_its_atom_put_in_its_element_eV": 1.93, "the_same_with_no_atom_moved_eV": 2.68, "element_as": "ω-Ti (space group P6/mmm, lower in r²SCAN than its usual form)", "change_of_net_moment_muB": 0.0}, "structure": {"cell": {"a": 5.833}, "sites": [["Ni", "8c", 0.25, 0.25, 0.25], ["Ti", "4a", 0, 0, 0], ["Ga", "4b", 0.5, 0.5, 0.5]], "relaxed_in": "r²SCAN", "starting_structure": "a measured one from the Crystallography Open Database"}, "ground_state": {"method": "r²SCAN", "program": "dft", "energy_above_hull_meV_per_atom": 0, "magnetic_order": "none"}, "notes_on_the_results": {"notes": ["Relaxing moves the nearest atoms: 8 Ni by between 0.91 Å inwards and 0.03 Å outwards; 6 Ga by 0.10 Å outwards. The distances that shorten by 0.4 Å or more, to under 3.6 Å, are 6 Ni–Ni from 4.12 to 2.64 Å.", "One Ga lies 6.5 Å away, about as far as the supercell reaches, yet its bond to one Ti, which is 4.1 Å from the defect, goes from 2.92 to 3.02 Å. So the distortion may be that of the defect and its copies together, and a lone one's may differ. A learned potential (PET-OMat) gave DFT its first guess. It also pushed the atoms around this vacancy to look for other minima, and the lowest that it reached in that way led DFT to the form that counts. Such a search can miss a still lower one. Also relaxed: the same site from its first guess, 0.67 eV higher (its largest move is Ni's 0.25 Å). That comparison is only on the relaxation's coarser k-points."]}, "run_times": {"this_property": ["The learned potential PET-OMat, relaxations of a supercell with a vacancy (63 atoms, 1 defect position): 65 s on 16 vCPUs (AMD EPYC).", "r²SCAN relaxation in a fixed cell, 3 runs (3×3×3 k-mesh): from 13 s (63 atoms, 5 steps) to 24 s (64 atoms, 4 steps) on 16 vCPUs (AMD EPYC), summing to 60 s.", "r²SCAN single point, 5 runs (63 atoms): from 23 s (3×3×3 k-mesh, spin-polarised) to 76 s (6×6×6 k-mesh) on 16 vCPUs, summing to 3.5 min.", "r²SCAN single point, 3 runs: from 5 s (4 atoms, 432 k-points) to 26 s (63 atoms, 3×3×3 k-mesh) on 4 vCPUs (AMD EPYC), summing to 39 s.", "Together these used 91 vCPU-minutes.", "Its runs, timed or not, include those on the perfect crystal, but not any shared ones behind its element's energy."]}}